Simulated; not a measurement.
{"formula": "Ca4PdN", "space_group": "C2/c", "property": "relaxed structure and formation energy", "method": {"name": "r²SCAN", "program": "dft", "known_error": "On alloys and other crystals with few anions or none in our tests, it missed measured formation enthalpies by 0.05 eV per atom and volumes by 1.5% on average. Its competing phases and elements may have used any of our builds. Put on one zero, their energies agreed within 0.13 meV per atom in nine of ten, but about one magnetic run in fifty ended in another state."}, "notes": ["A learned potential took the relaxation's first steps, and DFT finished it. No distortion of lower symmetry was looked for, except any that an order of spins or orbitals brings, so the crystal may be unstable against one.", "The hull is built from a list of measured and predicted phases of these elements, in the same method. Most of those were relaxed by a learned potential and then loosely by DFT, which in a few left the potential's cell as it was.", "In our tests the cohesive energies of 22 transition metals missed by 0.4 eV per atom on average, and a compound carries its elements' errors in proportion.", "The states at the Fermi level are averaged over about 0.1 eV.", "A label such as Ca1 counts that element's sites, in the structure's order.", "The formation energy is relative to fcc Ca, fcc Pd (ferromagnetic in r²SCAN, unlike the real metal; the moments lower that metal by about 10 meV per Pd atom) and N₂ molecules.", "Our list of phases has no other structure of this formula, so none was compared."], "values": {"formation_energy_eV_per_atom": -0.623, "energy_above_hull_meV_per_atom": 96, "cohesive_energy_eV_per_atom": 3.49, "band_gap_eV": 0.0, "states_at_fermi_level_per_eV_per_atom": 0.4, "unenhanced_sommerfeld_coefficient_mJ_per_K2_per_mol_of_atoms": 0.93, "density_g_per_cm3": 3.07, "volume_Å3_per_atom": 25.28, "magnetic_order": "none", "dimensions_of_bonding": 3, "is_polar": false, "nearest_neighbours_Å": {"Ca–N": 2.4, "Ca–Pd": 2.84}, "neighbours": {"Ca1": "1 N at 2.41 Å and 2 Pd at 2.84 and 3.18 Å", "Ca2": "2 N at 2.40 and 2.61 Å (96° apart) and 2 Pd at 3.09 and 3.20 Å", "Pd": "8 Ca at 2.84 to 3.20 Å", "N": "6 Ca (2 at 2.40, 2 at 2.41 and 2 at 2.61 Å) [NCa₆ octahedron, angles 83 to 110°]"}, "shortest_distances_of_other_pairs_Å": {"Ca–Ca": 3.26}, "lowest_mixture_of_other_formulas": [{"formula": "Ca2N", "space_group": "R-3m", "share_of_atoms": 0.5, "formation_energy_eV_per_atom": -0.897, "structure_is_from": "the Materials Project"}, {"formula": "Ca7Pd3", "space_group": "Pnma", "share_of_atoms": 0.333, "formation_energy_eV_per_atom": -0.503, "structure_is_by_analogy": true}, {"formula": "Ca3Pd2", "space_group": "R-3", "share_of_atoms": 0.167, "formation_energy_eV_per_atom": -0.621, "structure_is_from": "the Materials Project"}], "energy_above_that_mixture_meV_per_atom": 96}, "structure": {"cell": {"a": 8.416, "b": 14.205, "c": 6.307, "beta": 126.43}, "sites": [["Ca", "8f", 0.1399, 0.1946, 0.1503], ["Ca", "8f", 0.2348, 0.0362, 0.7097], ["Pd", "4e", 0, 0.6347, 0.25], ["N", "4e", 0, 0.0698, 0.25]], "relaxed_in": "r²SCAN", "before_relaxation": {"source": "a calculated one from the Alexandria database", "space_group": "C2/c", "cell": {"a": 8.511, "b": 14.238, "c": 6.339, "beta": 126.6}, "sites": [["Ca", "8f", 0.1388, 0.1962, 0.1483], ["Ca", "8f", 0.2354, 0.0367, 0.7067], ["Pd", "4e", 0, 0.6331, 0.25], ["N", "4e", 0, 0.0724, 0.25]]}}, "notes_on_the_results": {"notes": ["No moments survive from a start with parallel spins."]}, "run_times": {"relaxation_and_ground_state": ["The learned potential PET-MAD, first guess at the structure, which DFT may not use (12 atoms): 12 s on 4 vCPUs (Intel Xeon).", "r²SCAN single point, 2 runs (12 atoms): 12 s (120 k-points, light settings) and 47 s (36 k-points, spin-polarised) on 4 vCPUs (Intel Xeon).", "r²SCAN single point, 2 runs (12 atoms): 8 s (324 k-points) and 13 s (120 k-points, spin-polarised, light settings) on 16 vCPUs.", "r²SCAN relaxation (12 atoms, 150 k-points, 4 steps): 11 s on 16 vCPUs (Intel Xeon).", "r²SCAN single point with band energies (12 atoms, 175 k-points, bands at 215 k-points): 19 s on 16 vCPUs (Intel Xeon).", "Together these used 18 vCPU-minutes."]}}